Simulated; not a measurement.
{"series": "Loss of NH2 from Ge(NH2)ₙ(NMe2)₄₋ₙ as a radical, in the gas", "what_changes": "the number of NH2 ligands, n", "about": "These values are gathered from the members' own records, and the series may have further members that aren't given here. A pair of members is compared in the methods that have both. The methods disagree on it if two put it in opposite orders, each by more than any stated margin, and it's otherwise too close to tell if one is within that margin. Signs are counted likewise. A percentage is null where the mean size is within the margin. Agreement between methods doesn't show that they're right.", "quantities": [{"quantity": "the reaction's enthalpy at 298 K, in kJ/mol", "methods_and_checks": ["Single points, in Gaussian bases, on PBE0-D3(BJ) structures, with shared vibrational and spin–orbit terms. CCSD(T) is in a triple-zeta basis, with MP2's correction to quadruple zeta. A member may never have been made. The check that follows covers only the members that are marked as within it. On 36 measured main-group bond enthalpies (nearly all to H, halogens or alkyls, and none of them to Ga or In), ωB97M-V is off by a mean of 10 kJ/mol (3.1%), and passes the marks that were set beforehand."], "members": [{"member": "Ge(NH2)(NMe2)3", "ωB97M-V": 359.7, "PBE0-D3(BJ)": 341.7, "r²SCAN-D4": 319.5, "ωB97M(2)": 365.9, "CCSD(T)": 363.7}, {"member": "Ge(NH2)2(NMe2)2", "ωB97M-V": 361.8, "PBE0-D3(BJ)": 345.0, "r²SCAN-D4": 325.1, "ωB97M(2)": 369.4, "CCSD(T)": 367.1}, {"member": "Ge(NH2)4", "ωB97M-V": 367.3, "PBE0-D3(BJ)": 353.7, "r²SCAN-D4": 338.4, "ωB97M(2)": 377.4, "CCSD(T)": 375.2}], "agreement": {"margin": 4.0, "all methods": {"on_each_member's_sign": {"agree": 3, "disagree": 0}, "on_each_pair's_order": {"agree": 2, "disagree": 0, "too_close_to_tell": 1}}, "PBE0-D3(BJ) against ωB97M-V": {"on_each_member's_sign": {"agree": 3, "disagree": 0}, "on_each_pair's_order": {"agree": 2, "disagree": 0, "too_close_to_tell": 1}, "mean_difference": -16.1, "mean_absolute_difference_as_percent_of_the_mean_size": 4.4, "mean_absolute_difference_in_changes_between_members_as_percent_of_their_mean_size": 57.9}, "r²SCAN-D4 against ωB97M-V": {"on_each_member's_sign": {"agree": 3, "disagree": 0}, "on_each_pair's_order": {"agree": 2, "disagree": 0, "too_close_to_tell": 1}, "mean_difference": -35.3, "mean_absolute_difference_as_percent_of_the_mean_size": 9.7, "mean_absolute_difference_in_changes_between_members_as_percent_of_their_mean_size": 148.7}, "ωB97M(2) against ωB97M-V": {"on_each_member's_sign": {"agree": 3, "disagree": 0}, "on_each_pair's_order": {"agree": 2, "disagree": 0, "too_close_to_tell": 1}, "mean_difference": 7.97, "mean_absolute_difference_as_percent_of_the_mean_size": 2.2, "mean_absolute_difference_in_changes_between_members_as_percent_of_their_mean_size": 51.3}, "CCSD(T) against ωB97M-V": {"on_each_member's_sign": {"agree": 3, "disagree": 0}, "on_each_pair's_order": {"agree": 2, "disagree": 0, "too_close_to_tell": 1}, "mean_difference": 5.73, "mean_absolute_difference_as_percent_of_the_mean_size": 1.6, "mean_absolute_difference_in_changes_between_members_as_percent_of_their_mean_size": 51.3}}}, {"quantity": "the length of the bond that breaks, in Å", "methods_and_checks": ["Relaxed in PBE0-D3(BJ), in the DFT code. On 33 measured gas-phase bond lengths, PBE0-D3(BJ) is off by a mean of 0.009 Å (0.5%), and passes the marks that were set beforehand."], "members": [{"member": "Ge(NH2)(NMe2)3", "PBE0-D3(BJ)": 1.834}, {"member": "Ge(NH2)2(NMe2)2", "PBE0-D3(BJ)": 1.831}, {"member": "Ge(NH2)4", "PBE0-D3(BJ)": 1.826}]}]}